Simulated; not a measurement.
{"formula": "K2BaPu2O7", "space_group": "I4/mmm", "property": "magnetic ground state among collinear orders", "method": {"name": "r²SCAN+U (U = 1 eV on Pu)", "program": "dft", "known_error": "Our tests don't give its error for the magnetic order of a compound of Np or Pu, and it can choose the wrong order, or give one to a crystal that really has none."}, "notes": ["The moments are spins alone, and a site's is that within a sphere whose radius is about 0.4 of its atom's shortest bond.", "A label such as O2 counts that element's sites, in the structure's order.", "The values with spin–orbit coupling rest on a further run, with no atom moved and the spins started along c. All the others leave it out. A small change in an actinide's spin doesn't show that the coupling matters little.", "The moments on plutonium are the spins alone, without the orbital moment, which opposes the spin and is usually as large or larger. The real moments on plutonium, and their order, may be quite different, or they may vanish."], "caution": "Some of these results are doubtful; see the notes after them.", "values": {"magnetic_order": "antiferromagnetic", "net_moment_μB_per_formula_unit": 0.0, "site_moments_μB": {"Pu": [2.65, -2.65], "O2": [0.09, -0.09], "O3": [0.05, -0.05, 0.0]}, "with_spin_orbit": {"sizes_of_spin_moments_μB": {"Pu": 2.46}}, "without_it_on_the_same_k_points": {"sizes_of_spin_moments_μB": {"Pu": 2.65}}}, "structure": {"cell": {"a": 4.342, "c": 21.909}, "sites": [["K", "4e", 0, 0, 0.1913], ["Ba", "2a", 0, 0, 0], ["Pu", "4e", 0, 0, 0.4012], ["O", "2b", 0, 0, 0.5], ["O", "4e", 0, 0, 0.3117], ["O", "8g", 0, 0.5, 0.0904]], "relaxed_in": "r²SCAN+U (U = 1 eV on Pu)", "starting_structure": "a calculated one from the Alexandria database"}, "ground_state": {"method": "r²SCAN+U", "program": "dft", "energy_above_hull_meV_per_atom": 6}, "notes_on_the_results": {"notes": ["By their coarse meshes of k-points, the list's energies can be several meV off.", "Spins are opposed in 3/5 of the Pu–Pu pairs at 4.34 Å and in half at 6.14 Å. The pairs that O bridges at over 140° are Pu–O–Pu at 4.34 Å (170 to 180°), 3/5 opposed.", "This is the lowest state found from 13 collinear starts. The list's distances and energies, per Pu, are from rougher runs with fewer k-points, on the structure relaxed from parallel spins. With the two compared states relaxed and with the full k-points, this state lies 22 meV per Pu below parallel spins. The list leaves out further states, from −13.1 up.", "An order of the f orbitals shifts atoms by up to 0.08 Å, which is averaged out in the structure that is given.", "The electrons with a U may settle in several states, and this is the lowest that a search found in this cell. The orbitals with a U have less symmetry than the starting structure, and the atoms were free to follow. A run that starts from free atoms' orbitals, with high parallel spins, ends instead in a metal. That lies 60 meV per atom above the lowest state that a search of the orbitals finds, with both on a starting guess that a learned potential had relaxed and DFT hadn't."]}}